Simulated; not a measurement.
{"formula": "Sr3PdGa10O20", "space_group": "C2/m", "property": "vacancy", "of": {"defect": "Pd vacancy", "charge": 0}, "method": {"name": "r²SCAN supercell, relaxed in a fixed cell", "program": "dft", "known_error": "In 25 pure metals the vacancy's energy was 0.3 eV from the measured one on average and up to 1.1 eV off, and five vacancies other than O's in compounds with a gap were 0.2 to 1.1 eV too low; no alloy or metallic compound was checked, and of magnetic compounds only two oxides, whose O vacancies were 0.3 and 0.9 eV too high."}, "notes": ["It is in a supercell of 102 atoms that repeats every 11.6 Å.", "In the compound the chemical potential of Pd is at most its element's, and wherever it is lower, the vacancy costs less by as much.", "Only the neutral defect was calculated, though in a crystal with a gap a charged one may cost less.", "The remaining notes are on the crystal's structure and ground state.", "In our tests on compounds of Rh, Ir, Pd, Pt or Au with oxygen or a halogen, the gap in r²SCAN was typically 30 to 50% narrower than HSE06's, which may itself be too wide."], "caution": "Some of these results are doubtful; see the notes after them.", "structure": {"cell": {"a": 15.509, "b": 11.621, "c": 5.153, "beta": 108.75}, "sites": [["Sr", "2a", 0, 0, 0], ["Sr", "4i", 0.2749, 0, 0.291], ["Pd", "2b", 0, 0.5, 0], ["Ga", "4h", 0, 0.3672, 0.5], ["Ga", "8j", 0.1385, 0.2838, 0.168], ["Ga", "8j", 0.1424, 0.1361, 0.6549], ["O", "4i", 0.0943, 0, 0.4948], ["O", "4i", 0.4326, 0, 0.6019], ["O", "8j", 0.0752, 0.382, 0.8876], ["O", "8j", 0.0802, 0.2528, 0.4248], ["O", "8j", 0.1408, 0.1407, 0.011], ["O", "8j", 0.2407, 0.3632, 0.3493]], "relaxed_in": "r²SCAN", "starting_structure": "a guess, made by putting other elements into another crystal's structure, and relaxing or resizing it with learned potentials"}, "values": {"formation_energy_with_its_atom_put_in_its_element_eV": 5.95, "element_as": "fcc Pd (space group Fm-3m, ferromagnetic in r²SCAN, unlike the real metal; the moments lower that metal by about 10 meV per Pd atom)", "change_of_net_moment_muB": 0.0}, "ground_state": {"method": "r²SCAN", "program": "dft", "energy_above_hull_meV_per_atom": 0, "magnetic_order": "none"}, "notes_on_the_results": {"notes": ["Those differ slightly, which adds to the error of any difference between the runs, and can by itself fail a check.", "With no atom moved, it would take 10.30 eV in a run without spin, and perhaps far less with spin.", "Relaxing moves the nearest atoms: 6 O by between 0.87 Å inwards and 0.49 Å outwards. That counts only the distance from the site, and the whole move is up to 1.86 Å. The distances that shorten by 0.4 Å or more, to under 3.6 Å, are 2 O–Sr from 3.08 to 2.58 Å, 2 O–O from 3.00 to 1.45 Å, 1 O–Sr from 3.29 to 2.89 Å, 2 O–Sr from 3.60 to 3.02 Å, 1 O–Sr from 4.92 to 3.50 Å, 2 Ga–O from 3.13 to 2.72 Å and 5 more, which may include new bonds.", "The crystal's gap in r²SCAN is 2.45 eV, and the vacancy leaves 2.0 electrons in it, about 0.3 eV above the valence band. Its empty levels lie down to about 0.1 eV under the conduction band.", "One Sr lies 7.8 Å away, about as far as the supercell reaches, yet its bond to one O, which is 5.8 Å from the defect, goes from 2.71 to 2.87 Å. So the distortion may be that of the defect and its copies together, and a lone one's may differ. A learned potential (PET-OMat) gave DFT its first guess. It also pushed the atoms around this vacancy to look for other minima, and the lowest that it reached in that way led DFT to a higher form. Four further starting structures for DFT had a new bond between two of the vacancy's anions. One of those gave the lowest form. Also relaxed: the same site from a pushed guess, 0.03 eV higher (its largest move is O's 1.33 Å and its shortest new contact is O–O at 1.23 Å); the same site from a starting structure with bonded anions, 0.05 eV higher (its largest move is O's 2.16 Å, its shortest new contact is O–O at 1.39 Å and its highest filled level lies about 0.3 eV above the valence band); the same site from a starting structure with bonded anions, 1.16 eV higher (its largest move is O's 0.76 Å and its shortest new contact is O–O at 1.48 Å); the same site from its first guess, 1.34 eV higher; the same site from a starting structure with bonded anions, 1.94 eV higher."]}, "run_times": {"this_property": ["The learned potential PET-OMat, relaxations of a supercell with a vacancy (101 atoms, 1 defect position): 2.8 min on 16 vCPUs (AMD EPYC).", "r²SCAN relaxation in a fixed cell, 13 runs (4 k-points): from 26 s (101 atoms, 6 steps) to 2.0 min (101 atoms, spin-polarised, 15 steps) on 16 vCPUs (AMD EPYC), summing to 17 min.", "r²SCAN single point, 21 runs: from 11 s (34 atoms, 48 k-points) to 2.2 min (101 atoms, 16 k-points, spin-polarised) on 16 vCPUs (AMD EPYC), summing to 15 min.", "r²SCAN single point (34 atoms, 12 k-points): 11 s on 4 vCPUs (AMD EPYC).", "r²SCAN single point, 3 runs (101 atoms, 4 k-points, spin-polarised): 3.1 to 3.6 min each on 16 vCPUs (AMD EPYC), summing to 10 min.", "Together these used 12 vCPU-hours.", "Its runs, timed or not, include those on the perfect crystal, but not any shared ones behind its element's energy."]}}